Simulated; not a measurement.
{"formula": "Mg2Si2AsP3", "space_group": "C2", "property": "point defect", "of": {"defect": "P vacancy", "site": ["P", "4c", 0.2502, 0.2594, 0.7063]}, "method": {"name": "r²SCAN supercell at one k-point, searched from several starting structures in PBEsol, corrected for its size, and set against HSE06's band edges", "program": "VASP 6.6.1, with our DFT code for the band edges and the permittivity, and pydefect 0.10.1 for the correction", "known_error": "Seven anion vacancies' levels were 0.6 eV from measured ones on average; formation energies were 0.5 eV off for Schottky and Frenkel pairs, nearly all in halides, and a like calculation of neutral oxygen vacancies was 0.8 eV off."}, "notes": ["The remaining notes are on the crystal's structure and ground state.", "The gap in r²SCAN is typically 20 to 30% too narrow, by our tests."], "caution": "Some of these results are doubtful; see the notes after them.", "structure": {"cell": {"a": 11.771, "b": 5.752, "c": 5.788, "beta": 118.86}, "sites": [["Mg", "4c", 0.129, 0, 0.8723], ["Si", "4c", 0.127, 0.512, 0.3821], ["As", "2a", 0, 0.2937, 0], ["P", "2b", 0, 0.7171, 0.5], ["P", "4c", 0.2502, 0.2594, 0.7063]], "relaxed_in": "r²SCAN", "starting_structure": "a calculated one from the Open Quantum Materials Database"}, "values": {"host_band_gap_eV": 1.93, "stable_charges": [3, 1, 0, -1], "further_charges_may_be_stable": true, "transition_levels": [{"charges": "+3/+1", "above_valence_band_eV": 0.23, "below_conduction_band_eV": 1.7}, {"charges": "+1/0", "above_valence_band_eV": 1.04, "below_conduction_band_eV": 0.89}, {"charges": "0/-1", "above_valence_band_eV": 1.39, "below_conduction_band_eV": 0.54}], "formation_energy_with_fermi_level_at_valence_band_top_eV": {"+3": 1.26, "+2": 1.49, "+1": 1.73, "0": 2.76, "-1": 4.15}, "formation_energy_with_fermi_level_in_mid_gap_eV": 2.69, "growth_for_these_energies": {"favours_the_defect": "most", "chemical_potentials_from_elements_at_0_K_eV": {"P": -0.48}, "in_equilibrium_with": ["elemental Si", "solid MgSiP₂ from the Materials Project", "solid Mg₃As₂ from the Materials Project"]}, "opposite_growth": {"chemical_potentials_from_elements_at_0_K_eV": {"P": -0.26}, "in_equilibrium_with": ["solid MgSiP₂ from the Materials Project", "solid MgAs₄ from the Materials Project", "solid SiAs₂ from the Materials Project"], "adds_to_formation_energy_eV": 0.23}, "unpaired_electrons": {"+3": 0, "+1": 0, "0": 1, "-1": 0}, "capture_of_a_carrier": {"charge_before": 0, "captures": "hole", "zero_phonon_line_eV": 1.04, "relaxation_energy_eV": 0.31, "mean_phonon_energy_meV": 28, "huang_rhys_factor": 11.1, "classical_barrier_to_nonradiative_capture_eV": 0.42, "emission_peak_if_radiative_eV": 0.72, "emission_width_at_300_K_eV": 0.31}}, "ground_state": {"method": "r²SCAN", "program": "our DFT code", "energy_above_hull_meV_per_atom": 3, "magnetic_order": "none"}, "notes_on_the_results": {"notes": ["Charges from +3 to −1 were calculated, in a supercell of 48 atoms whose images lie 10.5 Å apart. There, at one mean-value k-point, away from Γ, VASP relaxed 14 defect structures with PBEsol, and then, with r²SCAN, the best at each charge that the defect held. A relaxation stops, often at its first step in the second functional, once it is predicted to gain under 4 meV more in the first or 8 meV in the second, and that gain is counted. One that runs out of steps may have up to 50 meV left. The size correction (after Kumagai and Oba) uses a static permittivity of 10.2 to 10.6 by axis. Of two sites it is on the one that is lowest at a charge of +3, by 0.05 eV in PBEsol. Its other charges were started only there, and on another site its levels may differ.", "Aligned by the mean electrostatic potential, HSE06's valence-band top lies 0.29 eV below r²SCAN's, and its conduction-band bottom 0.07 eV above r²SCAN's, whose gap is 1.58 eV with the supercell's settings. Unless it is said below, a deep level stays put while those edges move, so its depth changes by that edge's shift.", "The level (+3/+1) takes more than one electron at once, but there the charge +2 lies 0.00 eV higher, so near that a negative U isn't shown.", "At a charge of +3, its 2 nearest Si (at first 2.26 Å away) move about 0.65 Å outwards, and its 2 nearest Mg (at first 2.55 Å away) move about 0.3 Å outwards. At a charge of +1, its 2 nearest Si (at first 2.26 Å away) move by under 0.05 Å on average, and its 2 nearest Mg (at first 2.55 Å away) move about 0.05 Å inwards. At a charge of 0, with one unpaired electron and 69% of the atoms' spin on two Si, one As and one P, its 2 nearest Si (at first 2.26 Å away) move about 0.05 Å inwards, and its 2 nearest Mg (at first 2.55 Å away) move about 0.3 Å inwards. At a charge of −1, its 2 nearest Si (at first 2.26 Å away) move about 0.15 Å inwards, and its 2 nearest Mg (at first 2.55 Å away) move about 0.45 Å inwards.", "These energies put the crystal 3 meV per atom above its competing phases of other formulas, which is within the functional's error, so it is taken as level with them, which narrows the chemical potentials' range or fixes them.", "At a charge of 0 the defect can capture a hole from the valence-band top, which frees 1.04 eV. The atoms then move, by 3.6 amu^½ Å in mass-weighted distance, and give 0.31 eV to phonons, so the emission peaks at 0.72 eV. Of that relaxation, 0.04 eV is the correction for the cell's size, mostly for the ions' polarisation beyond it. The motion and its forces are only those within the cell. By the forces that set off that motion, the phonons' mean energy is 28 meV, and so the Huang–Rhys factor is 11. That makes the band 0.22 eV wide at half its height in the cold, and 0.31 eV at 300 K. The two states' parabolas cross 0.42 eV up, which is the classical barrier to capture without light. Any error in HSE06's gap passes into these energies. Stiff modes rule the phonons' mean energy, so the Huang–Rhys factor is a lower bound. In our tests in GaN, this method's emission peaks were 0.15 to 0.9 eV too low.", "That near the valence-band top, and at so high a charge, (+3/+1) may not lie in the gap at all, given the error of the correction for the cell's size.", "The level (+3/+1) lies inside r²SCAN's own valence band, and would leave the gap if it moved with that edge to HSE06's."]}, "run_times": {"this_property": ["Our DFT code, r²SCAN single point (8 atoms, 60 k-points): 11 s on 4 vCPUs (AMD EPYC).", "Our DFT code, HSE06 single point with band energies (8 atoms, 60 k-points, bands at 4 k-points): 62 s on 16 vCPUs (AMD EPYC).", "Our DFT code, r²SCAN single point with band energies (8 atoms, 5×5×5 k-mesh, bands at 4 k-points): 10 s on 4 vCPUs (AMD EPYC).", "Our DFT code, r²SCAN DFPT Γ-point phonons, permittivity and Born charges with their ground state (8 atoms, 96 k-points, further k-points of its own for the field's response): 38 s on 16 vCPUs (AMD EPYC).", "pydefect, finite-size charge corrections, 17 runs: 2 to 3 s each on 4 vCPUs (AMD EPYC), summing to 41 s.", "Its runs, timed or not, include those on the perfect crystal, and any on an element, but not those behind its hull of competing phases."]}}